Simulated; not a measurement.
{"formula": "Cs3Rb2NpF9", "space_group": "P-3m1", "property": "Bader charges", "method": {"name": "r²SCAN+U (U = 1 eV on Np), with Bader's analysis of the density", "program": "our DFT code", "known_error": "In our tests on over 100 crystals, our DFT code's and VASP's mean charges of an element differed by 0.01 e in the median, and by about 0.3 e at most, in perchlorates, where our DFT code's match a calculation with all the electrons."}, "notes": ["Sites are numbered by element in the order of the structure's list, and are given only where an element's atoms differ by 0.05 e or more.", "A Bader charge is not an oxidation state: in a salt it's usually smaller, and in an alloy it also counts how the atoms share the space.", "Our own script averages the atoms' charges, and gives any maximum of the density on a bond between two like atoms of a non-metal or metalloid to those atoms.", "The values leave out spin–orbit coupling.", "The remaining notes are on the crystal's structure and ground state.", "The ground state's moments on neptunium are the spins alone, without the orbital moments that spin–orbit coupling brings. The real moments on neptunium, and their order, may be quite different, or they may vanish.", "With spin–orbit coupling a gap in r²SCAN+U is usually too narrow, so it needn't be nearer the real one than the gap without.", "r²SCAN+U can choose the wrong magnetic order, or give one to a crystal that really has none."], "caution": "The crystal's structure or ground state is in some doubt; see the notes after the results.", "values": {"mean_charges_e": {"Cs": 0.91, "Rb": 0.89, "Np": 2.76, "F": -0.81}, "charges_of_unlike_sites_e": {"F1": -0.88, "F2": -0.78}, "mean_basin_volumes_Å3": {"Cs": 40.3, "Rb": 24.8, "Np": 16.9, "F": 19.2}}, "structure": {"cell": {"a": 7.086, "c": 8.773}, "sites": [["Cs", "1a", 0, 0, 0], ["Cs", "2d", "1/3", "2/3", 0.2292], ["Rb", "2d", "1/3", "2/3", 0.8045], ["Np", "1b", 0, 0, 0.5], ["F", "3e", 0.5, 0, 0], ["F", "6i", 0.1404, 0.8596, 0.6498]], "relaxed_in": "r²SCAN+U (U = 1 eV on Np)", "starting_structure": "a calculated one from the Alexandria database"}, "ground_state": {"method": "r²SCAN+U", "program": "our DFT code", "energy_above_hull_meV_per_atom": 56, "magnetic_order": "ferromagnetic", "kind_of_order_is_decided_in_this_method": false}, "notes_on_the_results": {"notes": ["The basins leave out 5% of the cell, where the density is under 0.001 electrons per bohr³.", "The remaining notes are on the crystal's structure and ground state.", "The magnetic order is undecided, since the lowest states are too close to rank with confidence. The spins lie 7.1 Å or more apart and hardly couple, so they would be paramagnetic at all but the lowest temperatures."]}, "run_times": {"this_property": ["Our DFT code, r²SCAN+U single point with Bader charges (15 atoms, 144 k-points, spin-polarised): 29 s on 16 vCPUs (Intel Xeon)."]}}